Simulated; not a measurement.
{"title": "B (second layer) + Ge (top layer) → B (top layer) + Ge (second layer), on Ge(001)-2×1", "sort": "direct exchange between the top two layers", "process": "epitaxy on Ge from the vapour, or its doping, pretreatment or contamination", "equation": "B (second layer) + Ge (top layer) → B (top layer) + Ge (second layer)", "surface": "Ge(001)-2×1: rows of dimers, eight to a cell. It is clean.", "series": [{"series": "direct exchange between the top two layers, as the crystal changes (dopant: B; face: (001)-2×1; cover: none)", "what_changes": "the crystal", "here": "Ge"}, {"series": "direct exchange between the top two layers, as the dopant changes (crystal: Ge; face: (001)-2×1; cover: none)", "what_changes": "the dopant", "here": "B"}], "method": {"slab": "The slab has 7 atomic layers, and was built at the bulk's r²SCAN+rVV10 lattice constants. Its lowest two layers are held, as is the underside's ending of H. The top's reconstruction and cover were chosen, and weren't tested against others. For this record DFT relaxed all but the 64 held atoms of the slab's 144 (BGe₁₁₁H₃₂), in a periodic cell of 16.00 by 16.00 Å at 90° (2.56 nm²) that is 22.5 Å high.", "dft": "Plane-wave PAW DFT in our DFT code, with a cutoff of 510 eV (around which the plane waves fade out), the single k-point (0.25, 0.25), Gaussian smearing of 0.02 eV and a dipole correction. Structures were converged on r²SCAN+rVV10's own forces, to 0.03 eV/Å unless a doubt says otherwise, by our optimiser, in which a learned potential only chooses the next point. Each energy is then a single point with a search for lower electronic states, magnetic ones included. The values in HSE06-D3(BJ), rev-vdW-DF2 and RPBE are such single points on r²SCAN+rVV10's structures, and not those methods' own minima or saddles. RPBE has no dispersion term, so can put a state that dispersion binds, as it does a large adsorbed molecule, far too high.", "search": "Paths were searched with the potential PET-MAD (PET-MAD-S 1.6, learned from r²SCAN without spin), with D3(BJ) added. It relaxed 32 chains of images to 2 given ends, and found 32 paths, repeats included. 6 of the lowest paths were then tried in DFT. The record gives one that runs downhill from the gas if there is one, and otherwise the lowest, preferring those without side reactions. Each saddle has a negative curvature in DFT, and was followed down on both sides. A lower path, or another reaction altogether, may exist.", "zero_point_terms": "They are harmonic, from the vibrations of 7 atoms at and around the reacting bonds, with all the others held. Each is for r²SCAN+rVV10's own states, and needn't suit a method whose value is between others.", "warnings": "The optimiser's points go through the program's interface for dynamics, which can warn of a trajectory's energy whenever the search jumps to an unrelated structure. A real change of electronic state at a given structure shows against its single point, and is then listed as a doubt."}, "known_errors": ["This sort of step hasn't been checked against measurements. Where 17 of our saddles' energies from the gas were set against experiments, mostly for small molecules on silicon and metals, r²SCAN+rVV10 was off by 0.38 eV on average (70% of their mean size), and too low in 16. On the same structures the error was 0.30 eV (55%) in rev-vdW-DF2, 0.28 eV (51%) in RPBE.", "In 94 random steps of this kind, a second search with two to four times the tries found a path more than 0.1 eV lower, or one with no barrier, in 6, where barriers averaged 1.0 eV. Six slower ones hadn't ended, and neither search can find a mechanism that wasn't among its routes.", "On our structures, mostly of non-metals, VASP's single points repeated 133 of r²SCAN+rVV10's barriers to 0.008 eV on average (1% of their mean size), and 159 reaction energies to 0.012 eV (1%). A finer k-mesh moved such values by under 0.01 eV on average (under 1%), and by 0.17 eV at most.", "Energies are electronic ones, extrapolated to no smearing, with no zero-point, thermal or entropy terms and no spin–orbit coupling. They hold for this slab and coverage, and the slab's size wasn't varied for this case."], "doubts": ["Some of these results are doubtful; see the notes after them."], "reacting_bonds": {"site_and_mechanism": "the two bonded atoms swap places directly, with no adatom or vacancy to help"}, "outcome": "4 saddles were found on the path.", "values": [{"quantity": "barrier", "definition": "The energy of saddle 3 less that of the surface before the step. It's the path's largest rise from a minimum to a later saddle.", "eV": {"r²SCAN+rVV10": 2.13, "HSE06-D3(BJ)": 2.23, "rev-vdW-DF2": 1.87, "RPBE": 1.86}, "agreement": "The slab's 3 methods with dispersion span 0.36 eV, or 17% of r²SCAN+rVV10's value.", "zero_point_term_to_add_eV": {"r²SCAN+rVV10": -0.04}}, {"quantity": "reverse barrier", "definition": "The energy of saddle 3 less that of the path's end. It's the largest such rise on the way back from the path's end.", "eV": {"r²SCAN+rVV10": 1.92, "HSE06-D3(BJ)": 1.96, "rev-vdW-DF2": 1.56, "RPBE": 1.53}, "agreement": "The slab's 3 methods with dispersion span 0.40 eV, or 21% of r²SCAN+rVV10's value.", "zero_point_term_to_add_eV": {"r²SCAN+rVV10": -0.05}}, {"quantity": "reaction energy", "definition": "The energy of the path's end less that of the surface before the step. It's negative where the step releases energy. The product is the minimum in which this path ends, and may not be the lowest.", "eV": {"r²SCAN+rVV10": 0.21, "HSE06-D3(BJ)": 0.27, "rev-vdW-DF2": 0.3, "RPBE": 0.33}, "agreement": "The slab's 3 methods with dispersion agree on the sign, and span 0.09 eV, or 43% of r²SCAN+rVV10's value. RPBE, without dispersion, has the same sign as r²SCAN+rVV10.", "zero_point_term_to_add_eV": {"r²SCAN+rVV10": 0.01}}, {"quantity": "reaction energy to the lowest product found", "definition": "The same equation's energy, to the lowest product of a separate search over sites and conformers, which was built by rule and relaxed by DFT. No path to that product was calculated. This case's series take this value. In it B23 is bonded to Ge12, Ge11 and Ge27; Ge11 is bonded to B23, Ge7, Ge38 and Ge39.", "eV": {"r²SCAN+rVV10": 0.06, "HSE06-D3(BJ)": 0.09, "rev-vdW-DF2": 0.16, "RPBE": 0.18}, "agreement": "The slab's 3 methods with dispersion agree on the sign, and span 0.10 eV. RPBE, without dispersion, has the same sign as r²SCAN+rVV10."}], "rate_constants": {"about": "log₁₀ of rates in s⁻¹ over one saddle at one site, by harmonic transition-state theory. Each takes its method's energies, and r²SCAN+rVV10's quantum vibrations of the atoms that the zero-point terms cover, with those under 50 cm⁻¹ raised to that. The spread is that of the methods with dispersion. It isn't the whole error, since tunnelling, other paths, anharmonic motion and the other atoms' entropy are left out. None is given where a barrier is too low for the theory, or from a molecule that the method binds by under 3kT. They haven't been checked against measurements, and aren't rates of growth or etching.", "tables": [{"of": "From the surface before the step over saddle 3.", "rates": [{"celsius": 300, "log10_per_second": {"r²SCAN+rVV10": -4.9, "HSE06-D3(BJ)": -5.8, "rev-vdW-DF2": -2.5, "RPBE": -2.5}, "spread_in_decades": 3.3}, {"celsius": 400, "log10_per_second": {"r²SCAN+rVV10": -2.1, "HSE06-D3(BJ)": -2.9, "rev-vdW-DF2": -0.1, "RPBE": -0.1}, "spread_in_decades": 2.8}, {"celsius": 500, "log10_per_second": {"r²SCAN+rVV10": -0.1, "HSE06-D3(BJ)": -0.7, "rev-vdW-DF2": 1.7, "RPBE": 1.7}, "spread_in_decades": 2.4}]}, {"of": "Backwards from the path's end over saddle 3.", "rates": [{"celsius": 300, "log10_per_second": {"r²SCAN+rVV10": -2.9, "HSE06-D3(BJ)": -3.3, "rev-vdW-DF2": 0.2, "RPBE": 0.5}, "spread_in_decades": 3.5}, {"celsius": 400, "log10_per_second": {"r²SCAN+rVV10": -0.4, "HSE06-D3(BJ)": -0.8, "rev-vdW-DF2": 2.2, "RPBE": 2.5}, "spread_in_decades": 3.0}, {"celsius": 500, "log10_per_second": {"r²SCAN+rVV10": 1.4, "HSE06-D3(BJ)": 1.1, "rev-vdW-DF2": 3.7, "RPBE": 4.0}, "spread_in_decades": 2.6}]}]}, "notes": ["Where two minima follow each other on the path, the saddle between them wasn't located. They can differ in conformation or in bonding."], "states": {"about": "All of these are r²SCAN+rVV10's, unless a key names another method. An atom's number is its place in the cell, and a bonded neighbour is any atom within about 1.3 times the sum of the covalent radii, which at a saddle can be a mere contact. Energies count from the surface before the step, with any arriving gas far away. An imaginary wavenumber is from DFT's curvature along a direction that the optimiser's model gave, so its size is a lower limit. Bader's charges are left out where their basins were doubtful, and on a slab with covalent bonds between like atoms, where their signs can mislead. Löwdin's are on another scale, and are too positive by the electrons that their orbitals miss, as their mean shows. Atoms' moments are Hirshfeld's. A slab's gap and edges are those of the whole thin slab at its k-points, surface states and underside included, so they aren't the material's own. Those points omit Γ, so they can overstate even the slab's gap, and serve only to compare states. The dipole is the whole cell's, and is positive where its positive end is on top.", "in_order": [{"state": "the surface before the step", "is": "a minimum", "energy_eV": 0.0, "bonded_neighbours_Å": {"B23": "Ge11 2.06, Ge7 2.08, Ge38 2.13, Ge39 2.26", "Ge7": "B23 2.08, Ge19 2.47, Ge8 2.55, Ge39 2.99"}, "loewdin_charges_e": {"B23": -0.61, "Ge7": 0.34, "mean of all atoms": 0.03}, "moments_muB": {"cell": 1.0, "Ge12": 0.43}, "gap_eV": {"r²SCAN+rVV10": 0.45, "HSE06-D3(BJ)": 0.73}, "band_edges_from_the_vacuum_eV": {"r²SCAN+rVV10": {"highest_filled": -4.92, "lowest_empty": -4.47}, "HSE06-D3(BJ)": {"highest_filled": -4.99, "lowest_empty": -4.26}}, "dipole_e_Å": -0.06}, {"state": "the path's start", "is": "a minimum", "energy_eV": 0.0}, {"state": "saddle 1", "is": "a saddle", "energy_eV": 1.99, "imaginary_wavenumber_per_cm": 109, "bonded_neighbours_Å": {"B23": "Ge7 2.00, Ge38 2.09, Ge39 2.19", "Ge7": "B23 2.00, Ge11 2.65, Ge8 2.66, Ge39 2.81"}, "loewdin_charges_e": {"B23": -0.48, "Ge7": 0.33, "mean of all atoms": 0.03}, "moments_muB": {"cell": 1.0, "Ge11": 0.25, "Ge19": 0.16}, "gap_eV": {"r²SCAN+rVV10": 0.29, "HSE06-D3(BJ)": 0.51}, "dipole_e_Å": -0.07, "other_bonds_since_the_reactants": "Ge7–Ge11 formed, and Ge7–Ge19, Ge11–B23 and Ge11–Ge39 parted"}, {"state": "intermediate 1", "is": "a minimum", "energy_eV": 1.62, "other_bonds_since_the_reactants": "Ge7–Ge11 and Ge19–B23 formed, and Ge7–Ge19, Ge11–B23 and Ge11–Ge39 parted"}, {"state": "saddle 2", "is": "a saddle", "energy_eV": 1.67, "imaginary_wavenumber_per_cm": 106, "bonded_neighbours_Å": {"B23": "Ge7 2.01, Ge38 2.14, Ge19 2.22, Ge39 2.33", "Ge7": "B23 2.01, Ge11 2.54, Ge8 2.69, Ge39 2.73"}, "loewdin_charges_e": {"B23": -0.55, "Ge7": 0.29, "mean of all atoms": 0.03}, "moments_muB": {"cell": 1.0, "Ge3": 0.31, "Ge4": 0.16, "Ge55": 0.11}, "gap_eV": {"r²SCAN+rVV10": 0.28, "HSE06-D3(BJ)": 0.54}, "dipole_e_Å": -0.08, "other_bonds_since_the_reactants": "Ge7–Ge11 and Ge19–B23 formed, and Ge7–Ge19, Ge11–B23 and Ge11–Ge39 parted"}, {"state": "intermediate 2", "is": "a minimum", "energy_eV": 1.57, "other_bonds_since_the_reactants": "Ge3–Ge35, Ge7–Ge11 and Ge19–B23 formed, and Ge7–Ge19, Ge11–B23 and Ge11–Ge39 parted"}, {"state": "intermediate 3", "is": "a minimum", "energy_eV": 1.71, "other_bonds_since_the_reactants": "Ge7–Ge11 and Ge19–B23 formed, and Ge7–Ge19, Ge11–B23, Ge11–Ge39 and B23–Ge39 parted"}, {"state": "saddle 3", "is": "a saddle", "energy_eV": 2.13, "imaginary_wavenumber_per_cm": 124, "bonded_neighbours_Å": {"B23": "Ge7 1.94, Ge19 2.08, Ge38 2.38", "Ge7": "B23 1.94, Ge39 2.49, Ge11 2.51, Ge38 2.91"}, "loewdin_charges_e": {"B23": -0.28, "Ge7": 0.25, "mean of all atoms": 0.03}, "moments_muB": {"cell": 1.0, "Ge8": 0.46}, "gap_eV": {"r²SCAN+rVV10": 0.27, "HSE06-D3(BJ)": 0.47}, "dipole_e_Å": -0.12, "other_bonds_since_the_reactants": "Ge7–Ge11, Ge7–Ge38 and Ge19–B23 formed, and Ge7–Ge8, Ge7–Ge19, Ge11–B23, Ge11–Ge39 and B23–Ge39 parted"}, {"state": "intermediate 4", "is": "a minimum", "energy_eV": 0.22, "other_bonds_since_the_reactants": "Ge7–Ge11, Ge7–Ge38, Ge8–B23 and Ge19–B23 formed, and Ge7–Ge8, Ge7–Ge19, Ge11–B23, Ge11–Ge39, B23–Ge38 and B23–Ge39 parted"}, {"state": "saddle 4", "is": "a saddle", "energy_eV": 0.48, "imaginary_wavenumber_per_cm": 25, "bonded_neighbours_Å": {"B23": "Ge19 2.06, Ge7 2.06, Ge8 2.09", "Ge7": "B23 2.06, Ge38 2.49, Ge11 2.49, Ge39 2.49"}, "loewdin_charges_e": {"B23": -0.37, "Ge7": 0.15, "mean of all atoms": 0.03}, "moments_muB": {"cell": 1.0, "Ge11": 0.43, "Ge8": 0.4, "Ge12": -0.39}, "gap_eV": {"r²SCAN+rVV10": 0.44, "HSE06-D3(BJ)": 0.69}, "dipole_e_Å": -0.08, "other_bonds_since_the_reactants": "Ge7–Ge11, Ge7–Ge38, Ge8–B23 and Ge19–B23 formed, and Ge7–Ge8, Ge7–Ge19, Ge11–B23, Ge11–Ge39, B23–Ge38 and B23–Ge39 parted"}, {"state": "the path's end", "is": "a minimum", "energy_eV": 0.21, "bonded_neighbours_Å": {"B23": "Ge8 2.06, Ge19 2.06, Ge7 2.06", "Ge7": "B23 2.06, Ge11 2.47, Ge38 2.49, Ge39 2.54"}, "loewdin_charges_e": {"B23": -0.4, "Ge7": 0.13, "mean of all atoms": 0.03}, "moments_muB": {"cell": 1.0, "Ge8": 0.4, "B23": 0.12}, "gap_eV": {"r²SCAN+rVV10": 0.5, "HSE06-D3(BJ)": 0.77}, "dipole_e_Å": -0.08, "other_bonds_since_the_reactants": "Ge7–Ge11, Ge7–Ge38, Ge8–B23 and Ge19–B23 formed, and Ge7–Ge8, Ge7–Ge19, Ge11–B23, B23–Ge38 and B23–Ge39 parted"}]}, "structures": {"about": "Positions in Å of the reacting groups and the atoms that hold them, with the vacuum along +z. The slab is periodic in its plane, so two bonded atoms may be printed a cell apart. The minima and saddles are r²SCAN+rVV10's.", "the path's start": "Ge7 8.91 4.21 14.71; Ge8 11.25 4.04 15.68; Ge11 8.88 7.71 14.65; Ge19 8.06 1.96 14.12; B23 8.13 5.95 13.88; Ge38 6.26 5.98 12.86; Ge39 9.96 6.01 12.56", "saddle 1": "Ge7 9.12 5.51 15.24; Ge8 11.44 4.35 15.84; Ge11 8.90 8.06 15.92; Ge19 8.04 2.46 13.99; B23 8.00 5.22 13.62; Ge38 6.18 5.84 12.79; Ge39 9.80 5.84 12.54", "saddle 2": "Ge7 9.10 5.71 15.25; Ge8 11.38 4.42 15.87; Ge11 9.02 8.13 16.06; Ge19 7.97 2.75 13.71; B23 7.99 4.97 13.74; Ge38 6.23 5.79 12.84; Ge39 9.84 5.84 12.63", "saddle 3": "Ge7 8.51 6.15 14.50; Ge8 11.20 4.20 15.63; Ge11 8.81 8.21 15.89; Ge19 7.89 2.36 14.02; B23 7.68 4.43 14.13; Ge38 6.12 5.73 12.88; Ge39 10.07 5.99 12.57", "saddle 4": "Ge7 8.10 5.81 14.14; Ge8 10.90 3.99 15.17; Ge11 8.79 7.90 15.30; Ge19 8.14 2.11 14.16; B23 8.88 3.97 14.68; Ge38 6.01 5.98 12.80; Ge39 9.99 5.98 12.52", "the path's end": "Ge7 8.09 5.77 14.14; Ge8 10.92 4.03 15.03; Ge11 9.13 7.88 14.91; Ge19 8.14 2.09 14.17; B23 8.90 3.95 14.66; Ge38 6.01 5.98 12.79; Ge39 10.03 6.00 12.51"}, "notes_on_the_results": {"doubts": ["In at least one state a bare dimer is flat, with opposed spins, where the clean face's are buckled. "]}, "run_times": ["a run of our DFT code that needed more memory, 10 runs (144 atoms): 346 to 1,712 s each on 16 vCPUs (AMD EPYC).", "r²SCAN+rVV10 relaxation in our DFT code, with the learned potential PET-MAD choosing the steps, 3 runs (144 atoms): 289 to 618 s each on 32 vCPUs (AMD EPYC, Intel Xeon).", "r²SCAN+rVV10 single point in our DFT code, with a search for lower electronic states, 16 runs (144 atoms): 278 to 943 s each on 16 vCPUs (AMD EPYC, Intel Xeon).", "r²SCAN+rVV10 relaxation in our DFT code, with the learned potential PET-MAD choosing the steps, 3 runs (144 atoms): 479 to 869 s each on 16 vCPUs (AMD EPYC).", "search for the step's paths with the learned potential PET-MAD and D3(BJ) (144 atoms): 3,024 s on 16 vCPUs (Intel Xeon).", "r²SCAN+rVV10 search for saddles and their ends in our DFT code, with the learned potential PET-MAD choosing the steps (144 atoms): 28,130 s on 32 vCPUs (AMD EPYC).", "rev-vdW-DF2 single point in our DFT code, with a search for lower electronic states, 2 runs (144 atoms): 297 to 426 s each on 16 vCPUs (AMD EPYC).", "RPBE single point in our DFT code, with a search for lower electronic states, 2 runs (144 atoms): 278 to 329 s each on 16 vCPUs (AMD EPYC).", "HSE06-D3(BJ) single point in our DFT code, with a search for lower electronic states, 2 runs (144 atoms): 35 to 40 s each on one H200.", "rev-vdW-DF2 single points on 5 structures in our DFT code, with a search for lower electronic states (144 atoms): 2,269 s on 16 vCPUs (AMD EPYC).", "RPBE single points on 5 structures in our DFT code, with a search for lower electronic states (144 atoms): 1,966 s on 16 vCPUs (AMD EPYC).", "HSE06-D3(BJ) single points on 5 structures in our DFT code, with a search for lower electronic states (144 atoms): 189 s on one H200.", "r²SCAN+rVV10 force constants by finite differences in our DFT code, 6 runs (144 atoms): 1,258 to 1,693 s each on 32 vCPUs (AMD EPYC)."]}